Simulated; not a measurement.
{"formula": "K2SrPbF8", "space_group": "P2/m", "property": "refractive index and optical absorption", "method": {"name": "r²SCAN by independent particles, moved to HSE06's gap, without excitons, local fields, phonons or spin–orbit coupling", "program": "dft", "known_error": "In our tests on 54 crystals with direct gaps over 1.2 eV, it missed the refractive index measured below the gap by 3% on average, while Abbe numbers were about a quarter too high, and absorption near the edge was often only half the measured."}, "notes": ["If p, d or f levels of Pb form a band edge, spin–orbit coupling mixes them, which can brighten a weak or forbidden transition, though not one that parity forbids, and can shrink the spread between polarisations.", "The onsets share the error of HSE06's gap. In our tests on 150 semiconductors to which it gave 1 to 4 eV, HSE06 missed the measured gap by 0.3 eV on average, and was up to about 1 eV too narrow in ionic ones.", "The remaining notes are on the crystal's structure and ground state.", "The gap of a halide in r²SCAN is typically 25 to 35% too narrow, by our tests."], "values": {"refractive_index_at_long_wavelengths": 1.51, "electronic_permittivity": 2.29, "refractive_index_at_589_nm": 1.53, "refractive_index_at_589_nm_by_polarisation": {"at 38° from c": 1.51, "at 42° from a": 1.54, "along b": 1.54}, "birefringence_at_long_wavelengths": 0.033, "birefringence_at_589_nm": 0.036, "abbe_number": 39, "onset_of_direct_absorption_at_1_per_μm_eV": 4.13, "onset_above_band_gap_eV": 0.36, "onset_of_direct_absorption_at_10_per_μm_eV": 5.51, "direct_absorption_at_589_nm_per_μm": 0, "efficiency_of_an_ideal_solar_cell_0.5_μm_thick_by_direct_absorption_percent": 0.0}, "structure": {"cell": {"a": 3.994, "b": 7.975, "c": 6.158, "beta": 93.46}, "sites": [["K", "2i", 0, 0.2487, 0], ["Sr", "1g", 0.5, 0, 0.5], ["Pb", "1h", 0.5, 0.5, 0.5], ["F", "2m", 0.0125, 0, 0.7317], ["F", "2n", 0.0371, 0.5, 0.3033], ["F", "4o", 0.4656, 0.2898, 0.7077]], "relaxed_in": "r²SCAN", "starting_structure": "a calculated one from the Alexandria database"}, "ground_state": {"method": "r²SCAN", "program": "dft", "energy_above_hull_meV_per_atom": 54, "magnetic_order": "none"}, "notes_on_the_results": {"notes": ["Every transition is moved up by 1.32 eV, which makes the least direct gap 3.77 eV, as in HSE06. That is also its band gap.", "The transition across r²SCAN's least direct gap, at Γ, is weak: its Kane energy 2|p|²/m is 0.01 eV, as a mean over polarisations. No transition at that point up to 3.0 eV higher has a mean Kane energy of 1 eV.", "Direct absorption that is under 1 per μm, but can still matter in a thick piece, begins at the least direct gap of 3.77 eV.", "Some polarisation reaches 1 per μm at 4.09 eV, and at 4.31 eV all of them do, a spread of 0.22 eV. The first polarisation lies at 6° from a and the last at 15° from c, 84° apart.", "Up to 11 eV, the mean ε₂, smoothed by 0.1 eV, has 6 peaks, of which the lowest in energy and the most prominent are 0.34 at 4.4 eV, 1.2 at 5.7 eV, 2.6 at 8.0 eV and 0.59 at 8.9 eV."]}, "run_times": {"this_property": ["HSE06 single point with band energies (12 atoms, 48 k-points, bands at 5 k-points): 29 s on 16 vCPUs (Intel Xeon).", "r²SCAN single point with independent-particle optics (12 atoms, 84 k-points, 95 bands, k·p interpolation between the k-points): 38 s on 4 vCPUs (Intel Xeon).", "r²SCAN single point with independent-particle optics (12 atoms, 84 k-points, 1 k-point for the optics, 24 empty bands): 19 s on 4 vCPUs (Intel Xeon).", "Together these used 12 vCPU-minutes."]}}